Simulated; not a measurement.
{"formula": "Au2ZnSn", "space_group": "Pmmn", "property": "band gap", "method": {"name": "HSE06, without phonons or spin–orbit coupling", "program": "dft", "known_error": "In our tests HSE06 closed several narrow gaps, of up to 0.3 eV, and an optical one of 0.75 eV. A zero can also be false where the real crystal has a lower symmetry."}, "structure": {"origin_choice": 2, "cell": {"a": 4.376, "b": 5.677, "c": 6.485}, "sites": [["Au", "4e", 0.25, 0.5054, 0.2217], ["Zn", "2a", 0.25, 0.25, 0.8772], ["Sn", "2b", 0.25, 0.75, 0.6177]], "relaxed_in": "r²SCAN", "starting_structure": "a calculated one from the Alexandria database"}, "values": {"band_gap_eV": 0.0, "band_gap_with_spin_orbit_eV": null}, "ground_state": {"method": "r²SCAN", "program": "dft", "energy_above_hull_meV_per_atom": 43, "band_gap_eV": 0.0, "band_gap_with_spin_orbit_eV": 0.0, "magnetic_order": "none"}, "notes_on_the_results": {"notes": ["HSE06 with spin–orbit coupling wasn't run, since so plain a metal would have no gap with it either."]}, "run_times": {"this_property": ["HSE06 single point with band energies (8 atoms, 108 k-points, bands at 9 k-points): 33 s on 16 vCPUs (AMD EPYC)."]}}